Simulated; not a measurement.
{"formula": "Mg2SnSiP4", "space_group": "I-4", "property": "vacancy", "of": {"defect": "Sn vacancy", "ends_as": "P on Sn's site beside a vacancy of P", "charge": 0}, "method": {"name": "r²SCAN supercell, relaxed in a fixed cell", "program": "dft", "known_error": "In 25 pure metals the vacancy's energy was 0.3 eV from the measured one on average and up to 1.1 eV off, and five vacancies other than O's in compounds with a gap were 0.2 to 1.1 eV too low; no alloy or metallic compound was checked, and of magnetic compounds only two oxides, whose O vacancies were 0.3 and 0.9 eV too high."}, "notes": ["It is in a supercell of 64 atoms that repeats every 11.6 Å.", "In the compound the chemical potential of Sn is at most its element's, and wherever it is lower, the vacancy costs less by as much.", "Only the neutral defect was calculated, though in a crystal with a gap a charged one may cost less.", "The values leave out spin–orbit coupling.", "The remaining notes are on the crystal's structure and ground state.", "The gap in r²SCAN is typically 20 to 30% too narrow, by our tests."], "caution": "Some of these results are doubtful; see the notes after them.", "values": {"formation_energy_with_its_atom_put_in_its_element_eV": 2.91, "element_as": "grey Sn (space group Fd-3m)", "change_of_net_moment_muB": 0.0}, "structure": {"cell": {"a": 5.8, "c": 10.888}, "sites": [["Mg", "2a", 0, 0, 0], ["Mg", "2c", 0, 0.5, 0.25], ["Sn", "2b", 0, 0, 0.5], ["Si", "2d", 0, 0.5, 0.75], ["P", "8g", 0.2287, 0.273, 0.8661]], "relaxed_in": "r²SCAN", "starting_structure": "a calculated one from the Open Quantum Materials Database"}, "ground_state": {"method": "r²SCAN", "program": "dft", "energy_above_hull_meV_per_atom": 4, "magnetic_order": "none"}, "notes_on_the_results": {"notes": ["With no atom moved, it would take 5.79 eV in a run without spin, and perhaps far less with spin.", "Relaxing moves the nearest atoms: 4 P by 0.14 to 2.38 Å inwards. One P atom moves into the empty site and leaves its own, so the defect is an antisite beside a vacancy of P. The distances that shorten by 0.4 Å or more, to under 3.6 Å, are 3 P–P from 4.11 to 2.26 Å, 1 Mg–Si from 3.98 to 3.12 Å and 1 P–P from 4.11 to 3.59 Å.", "The crystal's gap in r²SCAN is 1.97 eV, and the vacancy leaves 2.0 electrons in it, about 0.4 eV above the valence band.", "A learned potential (PET-OMat) gave DFT its first guess. It also pushed the atoms around this vacancy to look for other minima, and the lowest that it reached in that way led DFT to the form that counts. Such a search can miss a still lower one. Five further starting structures for DFT had a new bond or two between the vacancy's anions, or one anion moved into the empty site. Those gave no clearly lower form. Also relaxed: the same site from a starting structure with bonded anions, 1.41 eV higher (its largest move is P's 1.80 Å, its shortest new contact is P–P at 2.22 Å and its highest filled level lies about 0.6 eV above the valence band); the same site from the undistorted crystal, 1.76 eV higher (its largest move is P's 0.88 Å and its shortest new contact is P–P at 2.37 Å)."]}, "run_times": {"this_property": ["The learned potential PET-OMat, relaxations of a supercell with a vacancy (63 atoms, 1 defect position): 35 s on 16 vCPUs (Intel Xeon).", "r²SCAN relaxation in a fixed cell, 9 runs (9 k-points): from 35 s (63 atoms, 11 steps) to 1.9 min (63 atoms, 20 steps) on 16 vCPUs (AMD EPYC), summing to 8.0 min.", "r²SCAN single point, 18 runs (63 atoms): from 14 s (9 k-points) to 47 s (9 k-points, spin-polarised) on 16 vCPUs (AMD EPYC), summing to 10 min.", "r²SCAN single point, 2 runs (8 atoms): 8 s (72 k-points) and 9 s (128 k-points) on 4 vCPUs (AMD EPYC).", "Together these used 5.1 vCPU-hours.", "Its runs, timed or not, include those on the perfect crystal, but not any shared ones behind its element's energy."]}}